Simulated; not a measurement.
{"formula": "Nd2Ti2O7", "space_group": "P2_1", "property": "orbital make-up of the electronic states", "method": {"name": "r²SCAN, with Löwdin's projections of the states", "program": "our DFT code", "known_error": "In our tests on 61 crystals, our DFT code and VASP agreed within 0.05 eV on a centre and 1 point on a share nine times in ten, but another choice of orbitals often changes a share by 10 to 60% of itself, and typically moves a centre by 0.1 eV, or by 0.3 for an early metal's d and 0.7 for a metal's p."}, "notes": ["Our DFT code projects the states on free atoms' orbitals, made orthogonal by Löwdin's method, and our own script averages over energy, so counts and shares are approximate.", "A shell's centre is the mean energy of the middle 80% of its filled states, over all its element's atoms, and its marks are the means around their 10% and 90% points. Its count includes its share of the bonds, so a formally empty shell has one too.", "What a shell has below the lowest energy that is counted, as in the 2s bands of N, O and F, is left out, so its count can be short.", "Energies are from the valence-band top, and states are counted down to −12 eV. A shell may have gaps between its marks, so its centre is a mean and needn't be a level. Weight in a distant band can pull a mark far out, and the centre too.", "The shares of the highest filled and the lowest empty state are means over any states that are degenerate with them. Those within 0.3 eV can differ, since a flatter band nearby can outweigh that state.", "The rest of the states lies in shells that aren't named, such as most elements' outer s, or in no orbital, as between the atoms. Most metals' empty p shells aren't projected on, so their neighbours' counts and shares take in part of that weight.", "The d shell of Nd is wide enough to take in part of the neighbours' states, so its weight in the filled states can be too high.", "The remaining notes are on the crystal's structure and ground state.", "Nd is calculated as trivalent, with its 4f electrons held in the core, so their moment and levels are left out. Its PAW file is pslibrary's, regenerated with an added f projector that was set by agreement with VASP.", "The gap in r²SCAN is usually too narrow, but the 4f levels that are left out, above all Pr's and Tb's, can really lie inside a wide gap, and make the real one narrower still."], "values": {"filled_shells": {"Nd 5d": {"electrons_per_atom": 1.2, "centre_eV": -2.55, "lower_mark_eV": -3.8, "upper_mark_eV": -0.8}, "Ti 3d": {"electrons_per_atom": 2.0, "centre_eV": -2.83, "lower_mark_eV": -3.9, "upper_mark_eV": -1.2}, "O 2p": {"electrons_per_atom": 4.9, "centre_eV": -1.92, "lower_mark_eV": -3.6, "upper_mark_eV": -0.4}}, "shares_within_0.3_eV_of_the_valence_band_top_percent": {"O 2p": 94, "Nd 5d": 2, "Ti 3d": 1, "the rest": 2}, "shares_within_0.3_eV_of_the_conduction_band_bottom_percent": {"Ti 3d": 84, "O 2p": 10, "Nd 5d": 4, "the rest": 1}, "shares_of_the_highest_filled_state_percent": {"O 2p": 96, "Ti 3d": 1, "Nd 5d": 1, "the rest": 2}, "shares_of_the_lowest_empty_state_percent": {"Ti 3d": 85, "O 2p": 8, "Nd 5d": 6, "the rest": 1}}, "structure": {"cell": {"a": 7.671, "b": 5.488, "c": 13.108, "beta": 98.49}, "sites": [["Nd", "2a", 0.1453, 0, 0.0718], ["Nd", "2a", 0.2293, 0.5975, 0.4106], ["Nd", "2a", 0.2815, 0.1091, 0.6211], ["Nd", "2a", 0.3509, 0.5688, 0.8826], ["Ti", "2a", 0.0315, 0.5936, 0.6197], ["Ti", "2a", 0.0728, 0.0679, 0.8204], ["Ti", "2a", 0.4144, 0.5601, 0.1743], ["Ti", "2a", 0.4719, 0.0953, 0.3777], ["O", "2a", 0.0224, 0.9109, 0.6831], ["O", "2a", 0.0431, 0.3355, 0.5196], ["O", "2a", 0.0781, 0.8008, 0.9058], ["O", "2a", 0.1164, 0.3984, 0.7276], ["O", "2a", 0.1301, 0.2849, 0.9286], ["O", "2a", 0.174, 0.6607, 0.195], ["O", "2a", 0.2228, 0.0422, 0.3908], ["O", "2a", 0.2729, 0.6843, 0.5921], ["O", "2a", 0.3272, 0.0033, 0.8062], ["O", "2a", 0.3734, 0.2776, 0.1116], ["O", "2a", 0.4094, 0.7684, 0.0587], ["O", "2a", 0.4326, 0.4148, 0.3186], ["O", "2a", 0.4673, 0.3363, 0.5214], ["O", "2a", 0.4972, 0.4025, 0.7305]], "relaxed_in": "r²SCAN", "starting_structure": "a measured one from the Crystallography Open Database"}, "ground_state": {"method": "r²SCAN", "program": "our DFT code", "energy_above_hull_meV_per_atom": 0, "magnetic_order_without_4f_moments": "none"}, "run_times": {"this_property": ["Our DFT code, r²SCAN single point with density of states (44 atoms, 60 k-points, 400-point k-mesh for the density of states): 6.5 min on 16 vCPUs (AMD EPYC)."]}}